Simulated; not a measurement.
{"formula": "BaRh2AsP", "space_group": "I4mm", "property": "electric field gradients and quadrupole couplings", "method": {"name": "r²SCAN", "program": "dft", "known_error": "In our tests on 74 crystals, 83 quadrupole couplings of various elements lay typically 10% from the measured ones, and within 25% four times in five, though small ones can be far off."}, "notes": ["The gradients are for atoms at rest. Vzz is the tensor's principal value of largest size. A coupling is the size of eQVzz/h, for the isotope's tabulated quadrupole moment Q (Stone, IAEA, INDC(NDS)-0833, 2021)."], "caution": "Some of these results are doubtful; see the notes after them.", "structure": {"cell": {"a": 3.989, "c": 12.952}, "sites": [["Ba", "2a", 0, 0, 0], ["Rh", "4b", 0, 0.5, 0.2388], ["As", "2a", 0, 0, 0.3508], ["P", "2a", 0, 0, 0.6465]], "relaxed_in": "r²SCAN", "starting_structure": "a calculated one from the Open Quantum Materials Database"}, "values": {"sites": {"Ba": {"Vzz_1e21_V_per_m2": -8.32, "asymmetry": 0.0, "isotope": "137Ba", "quadrupole_coupling_size_MHz": 47.5, "highest_NQR_line_MHz": 23.7}, "Rh": {"Vzz_1e21_V_per_m2": -0.97, "asymmetry": 0.15}, "As": {"Vzz_1e21_V_per_m2": -3.76, "asymmetry": 0.0, "Vzz_axis": "along c", "isotope": "75As", "quadrupole_coupling_size_MHz": 28.2, "highest_NQR_line_MHz": 14.1}, "P": {"Vzz_1e21_V_per_m2": -2.64, "asymmetry": 0.0}}}, "ground_state": {"method": "r²SCAN", "program": "dft", "energy_above_hull_meV_per_atom": 2, "magnetic_order": "none"}, "notes_on_the_results": {"notes": ["By Löwdin's projections, As's p orbital along the axis of Vzz holds 1.21 electrons, and the two across it 1.19 each on average. These counts move charge from anions to cations, so they compare only between sites with like neighbours, and to about 0.03 electron. In our tests an imbalance of under 0.2 electron followed the gradient poorly.", "At Ba, Rh and P, a coarser mesh of k-points may change the gradient by up to a quarter, or by 0.04 × 10²¹ V/m² where it is small."]}, "run_times": {"this_property": ["r²SCAN single point with electric field gradients, 2 runs (5 atoms): 29 s (1,944 k-points) and 49 s (3,969 k-points) on 4 vCPUs (AMD EPYC).", "r²SCAN single point (5 atoms, 972 k-points): 20 s on 4 vCPUs (AMD EPYC).", "Together these used 6.5 vCPU-minutes."]}}